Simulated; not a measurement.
{"formula": "RbTl(BF4)2", "space_group": "R-3m", "property": "band gap", "method": {"name": "HSE06, without phonons or spin–orbit coupling, but for the values that name the coupling", "program": "dft", "known_error": "In our tests on ten halides of Tl or Pb, HSE06 without spin–orbit coupling missed the measured gap by 0.3 eV on average, either way."}, "notes": ["HSE06's band edges were sought on its k-mesh, at points where the ground state's bands lie at or near their edges, and where its own levels pointed to a narrower gap. So a place that symmetry doesn't fix is usually taken from those bands, and is only rough.", "The change that spin–orbit coupling makes to the gap is from HSE06 made self-consistent with it.", "In our tests on five halides of Tl or Pb, HSE06's gap with the coupling was 0.4 to 1.0 eV narrower than the measured one.", "Coordinates of k are in the reciprocal axes of the conventional cell."], "structure": {"cell": {"a": 5.317, "c": 22.977}, "sites": [["Rb", "3a", 0, 0, 0], ["Tl", "3b", 0, 0, 0.5], ["B", "6c", 0, 0, 0.2539], ["F", "6c", 0, 0, 0.315], ["F", "18h", 0.1435, 0.8565, 0.7665]], "relaxed_in": "r²SCAN", "starting_structure": "a calculated one, made by putting other elements into a structure from the Materials Project or the Crystallography Open Database and relaxing it with the learned potential PET-OMat"}, "values": {"band_gap_eV": 7.08, "gap_type": "indirect", "valence_top_at": "near k = (0.31, 0.35, 0.13)", "conduction_bottom_at": "zone-boundary point k = (0, 0, 1.5)", "least_direct_gap_eV": 7.63, "least_direct_gap_at": "zone-boundary point k = (0, 0, 1.5)", "band_gap_with_spin_orbit_eV": 6.8, "least_direct_gap_with_spin_orbit_eV": 7.32}, "ground_state": {"method": "r²SCAN", "program": "dft", "energy_above_hull_meV_per_atom": 11, "band_gap_eV": 6.35, "band_gap_with_spin_orbit_eV": 6.03, "magnetic_order": "none"}, "notes_on_the_results": {"notes": ["The remaining notes are on the crystal's structure and ground state.", "The crystal's relaxation began in space group R-3 with 12 atoms in the primitive cell, and ended within 0.03 Å of the higher symmetry of space group R-3m."]}, "run_times": {"this_property": ["HSE06 single point with band energies, 2 runs (12 atoms): 8 s (32 k-points, bands at 1 k-point) and 12 s (25 k-points, bands at 3 k-points) on 16 vCPUs (Intel Xeon).", "HSE06+SOC single point with band energies (12 atoms, 25 k-points, bands at 3 k-points): 74 s on 16 vCPUs (Intel Xeon).", "Together these used 25 vCPU-minutes."]}}